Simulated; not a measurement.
{"material": "I4/m Ta₄N₅(001) on Pm-3m MgAu(100)", "family": "joints between two conductors", "design": {"substrate": "MgAu", "film": "Ta4N5", "fit": 1}, "method": "One abrupt interface between two stoichiometric slabs in vacuum, at 0 K, with the film strained to the substrate. Indices are on the axes of each space group's standard setting. Each crystal was relaxed beforehand in r²SCAN+rVV10 in VASP. The learned potential PET-MAD ranked its faces and endings, and with D3 chose the arrangement, and but for magnetic metals and some other magnets set the film's thinning and inner displacements and each slab's far face, which DFT holds as they are. r²SCAN+rVV10 in our DFT code (PAW, 480 eV, dipole correction) relaxed up to 6 Å on each side of the interface, and the same atoms of each slab alone, for up to three pairs of endings. The values are those of the pair with the highest work of separation less the cost of its two cuts, which is the potential's less what the bare slabs gain in DFT.", "check_against_measurements": {"summary": "The works were compared with published values for 30 pairs. The 6 pairs of solid elements, whose values rest on estimated surface energies, were 0.27 J/m² off (root mean square), but the 24 of a metal on a carbide, nitride or boride, mostly measured as liquid drops and then raised by 28% (the median by which the solid metals' calculated surface energies exceed their liquids' measured surface tensions), were 1.3 J/m² too high on average, and their differences hardly beat predicting none (1.15 against 1.26 J/m²). The work functions of 41 faces, nearly all of elements, were 0.31 eV off, and 0.11 eV too low on average. Works between other compounds, and the distance, are unchecked. About a fifth of the library was added after this comparison: most of its magnets, ordered alloys and semimetals, every crystal of over 24 atoms, and those with Pr, Nd or a noble gas.", "properties": {"work of separation": {"bar": "missed, with an error in a change of 1.18 J/m², against a bar of 0.45 and 1.44 for predicting no change", "least_change_taken_as_resolved": "1.45 J/m²"}, "contact potential": {"bar": "missed, with an error in a change of 0.41 eV, against a bar of 0.30 and 0.82 for predicting no change", "least_change_taken_as_resolved": "0.45 eV"}}}, "warnings": ["Nothing tests how far the two crystals would react in time, or whether this interface could be grown. Other faces, endings or oxygen contents can give very different values."], "substrate": {"formula": "MgAu", "space_group": "Pm-3m", "lattice_lengths_A": [3.253, 3.253, 3.253], "face": "(100)", "cells_in_the_ending": 1, "outer_planes_before_relaxing": "Au, Mg at 1.6 Å", "on_the_relaxed_bare_face": "each element's outermost atom lies at a depth of 0.0 Å for Au and 1.1 Å for Mg", "bare_work_function_eV": 4.78}, "film": {"formula": "Ta4N5", "space_group": "I4/m", "lattice_lengths_A": [6.849, 6.849, 4.263], "face": "(001)", "cells_in_the_ending": 1, "outer_planes_before_relaxing": "Ta₄N₅, Ta₄N₅ at 2.1 Å", "on_the_relaxed_bare_face": "each element's outermost atom lies at a depth of 0.0 Å for N and 0.3 Å for Ta", "note": "The lattice lengths are the unstrained crystal's, and the bare levels the strained film's.", "bare_work_function_eV": 2.89}, "fit": "2 cells of Ta₄N₅(001) on 9 of MgAu(100), with [1-10] along [010], in 95.3 Å² and 180 atoms; the film is strained by +0.8% and +0.8% in the plane and −0.3% along its normal", "values": {"work_of_separation_J_per_m2": 1.62, "shortest_distance_across_A": 2.39, "contact_potential_eV": -1.89}, "standard_errors": {}, "definitions": {"work_of_separation_J_per_m2": "The energy to part the interface into two relaxed slabs, with the film still strained.", "shortest_distance_across_A": "The shortest distance between an atom of the substrate and one of the film.", "contact_potential_eV": "The film's work function less the substrate's, on the bare faces that join."}, "search": ["the learned potential PET-MAD, with D3's dispersion, relaxed 32 placings of 2 pairs of endings, and has a work of separation of 1.37 J/m² for this one", "MgAu ends, before relaxing and in one cell of its face, in Au, Mg at 1.6 Å", "Ta₄N₅ ends, before relaxing and in one cell of its face, in Ta₄N₅, Ta₄N₅ at 2.1 Å"], "other_endings": ["in the same DFT with MgAu ending in Mg, Au at 1.6 Å, which ranks 0.23 J/m² behind: contact potential −0.58 eV and work of separation 1.41 J/m², with a bare work function of 3.47 eV for MgAu and N–Mg nearest across (its joined cell's furthest atom, of Mg, moved 0.89 Å)"], "bonding": "shortest distance across 2.39 Å (N–Au, the film's atom first); contacts within 1.17 times their covalent radii and 0.7 Å of both atoms' shortest: N–Au 1.0 per nm² at 2.39 Å, Ta–Au 10.5 per nm² at 2.78–3.50 Å", "structure": {"cell_A": [[9.76, 0.0, 0.0], [0.0, 9.76, 0.0], [0.0, 0.0, 38.4]], "symbols": "Mg Au Mg Au Mg Au Mg Au Mg Au Mg Au Mg Au Mg Au Mg Au Mg Au Mg Au Mg Au Mg Au Mg Au Mg Au Mg Au Mg Au Mg Au Mg Au Mg Au Mg Au Mg Au Mg Au Mg Au Mg Au Mg Au Mg Au Mg Au Mg Au Mg Au Mg Au Mg Au Mg Au Mg Au Mg Au Mg Au Ta Ta Ta Ta N N N N N Ta Ta Ta Ta N N N N N Ta Ta Ta Ta N N N N N Ta Ta Ta Ta N N N N N Ta Ta Ta Ta N N N N N Ta Ta Ta Ta N N N N N Ta Ta Ta Ta N N N N N Ta Ta Ta Ta N N N N N Ta Ta Ta Ta N N N N N Ta Ta Ta Ta N N N N N Ta Ta Ta Ta N N N N N Ta Ta Ta Ta N N N N N", "substrate_atoms": 72, "positions_from_the_learned_potential_A": [[9.76, 0.0, 6.95], [1.63, 1.63, 8.42], [9.76, 0.0, 10.12], [1.63, 1.63, 11.72], [0.01, 9.73, 13.34], [1.61, 1.64, 14.88], [9.75, 0.04, 16.55], [1.65, 1.73, 18.04], [9.76, 3.25, 6.95], [1.63, 4.88, 8.42], [9.76, 3.25, 10.12], [1.63, 4.88, 11.72], [9.72, 3.29, 13.36], [1.56, 4.94, 14.91], [0.0, 3.24, 16.51], [1.62, 4.66, 18.2], [9.76, 6.51, 6.95], [1.63, 8.13, 8.42], [9.76, 6.51, 10.12], [1.63, 8.13, 11.72], [9.72, 6.5, 13.33], [1.58, 8.01, 14.97], [0.02, 6.52, 16.83], [1.64, 8.37, 18.14], [3.25, 0.0, 6.95], [4.88, 1.63, 8.42], [3.25, 0.0, 10.12], [4.88, 1.63, 11.72], [3.26, 9.72, 13.37], [4.93, 1.61, 14.93], [3.19, 0.03, 16.45], [4.81, 1.62, 17.95], [3.25, 3.25, 6.95], [4.88, 4.88, 8.42], [3.25, 3.25, 10.12], [4.88, 4.88, 11.72], [3.28, 3.29, 13.37], [4.94, 4.97, 15.03], [3.23, 3.3, 16.49], [4.99, 4.76, 18.01], [3.25, 6.51, 6.95], [4.88, 8.13, 8.42], [3.25, 6.51, 10.12], [4.88, 8.13, 11.72], [3.29, 6.51, 13.37], [4.96, 8.07, 15.07], [3.17, 6.43, 16.72], [4.59, 8.24, 18.08], [6.5, 0.0, 6.95], [8.13, 1.63, 8.42], [6.51, 0.0, 10.12], [8.13, 1.63, 11.72], [6.49, 9.71, 13.35], [8.11, 1.55, 14.87], [6.57, 9.74, 16.71], [8.22, 1.7, 18.16], [6.5, 3.25, 6.95], [8.13, 4.88, 8.42], [6.51, 3.25, 10.12], [8.13, 4.88, 11.72], [6.52, 3.3, 13.37], [8.1, 5.04, 15.1], [6.58, 3.18, 16.56], [8.21, 4.65, 18.14], [6.5, 6.51, 6.95], [8.13, 8.13, 8.42], [6.51, 6.51, 10.12], [8.13, 8.13, 11.72], [6.51, 6.51, 13.35], [8.14, 8.1, 14.97], [6.59, 6.63, 16.92], [8.28, 8.32, 18.3], [4.67, 6.39, 31.14], [0.65, 4.61, 31.14], [1.77, 7.52, 31.14], [3.55, 3.49, 31.14], [2.66, 5.5, 31.45], [1.6, 2.65, 31.38], [3.72, 8.36, 31.37], [5.51, 4.44, 31.38], [9.57, 6.56, 31.37], [9.39, 6.39, 29.18], [5.68, 4.62, 29.18], [1.77, 2.48, 29.18], [3.55, 8.53, 29.18], [2.66, 0.62, 29.12], [1.64, 7.43, 29.17], [3.67, 3.58, 29.17], [0.74, 4.49, 29.17], [4.58, 6.52, 29.17], [4.56, 6.36, 27.04], [0.76, 4.65, 27.04], [1.81, 7.41, 27.04], [3.51, 3.61, 27.04], [2.66, 5.5, 27.02], [1.58, 2.61, 27.04], [3.73, 8.41, 27.04], [5.56, 4.44, 27.04], [9.52, 6.58, 27.04], [9.43, 6.36, 24.89], [5.64, 4.65, 24.91], [1.8, 2.52, 24.9], [3.51, 8.49, 24.9], [2.66, 0.62, 24.92], [1.58, 7.48, 24.94], [3.73, 3.53, 24.95], [0.68, 4.44, 24.94], [4.64, 6.58, 24.94], [4.5, 6.37, 22.81], [0.79, 4.62, 22.79], [1.77, 7.35, 22.8], [3.54, 3.63, 22.81], [2.65, 5.49, 22.83], [1.62, 2.57, 22.77], [3.68, 8.43, 22.78], [5.58, 4.47, 22.78], [9.46, 6.53, 22.76], [9.52, 6.36, 20.75], [5.57, 4.63, 20.74], [1.8, 2.65, 20.74], [3.51, 8.38, 20.74], [2.68, 0.62, 20.67], [1.59, 7.49, 20.68], [3.72, 3.47, 20.7], [0.68, 4.44, 20.66], [4.67, 6.57, 20.7], [9.55, 1.51, 31.14], [5.53, 9.49, 31.14], [6.65, 2.64, 31.14], [8.43, 8.37, 31.14], [7.54, 0.62, 31.45], [6.48, 7.53, 31.38], [8.6, 3.48, 31.37], [0.63, 9.32, 31.38], [4.69, 1.68, 31.37], [4.51, 1.51, 29.18], [0.8, 9.5, 29.18], [6.65, 7.36, 29.18], [8.43, 3.65, 29.18], [7.54, 5.5, 29.12], [6.52, 2.55, 29.17], [8.55, 8.46, 29.17], [5.62, 9.37, 29.17], [9.46, 1.64, 29.17], [9.44, 1.48, 27.04], [5.64, 9.53, 27.04], [6.69, 2.53, 27.04], [8.39, 8.49, 27.04], [7.54, 0.62, 27.02], [6.46, 7.49, 27.04], [8.61, 3.53, 27.04], [0.68, 9.32, 27.04], [4.64, 1.7, 27.04], [4.55, 1.48, 24.91], [0.76, 9.53, 24.9], [6.68, 7.4, 24.9], [8.4, 3.61, 24.89], [7.54, 5.5, 24.92], [6.47, 2.6, 24.94], [8.61, 8.4, 24.93], [5.56, 9.32, 24.95], [9.52, 1.7, 24.94], [9.4, 1.51, 22.8], [5.68, 9.5, 22.82], [6.66, 2.5, 22.8], [8.42, 8.53, 22.78], [7.54, 0.63, 22.83], [6.51, 7.44, 22.78], [8.56, 3.57, 22.77], [0.72, 9.36, 22.77], [4.62, 1.66, 22.79], [4.63, 1.47, 20.74], [0.68, 9.54, 20.74], [6.63, 7.51, 20.77], [8.4, 3.46, 20.73], [7.51, 5.51, 20.64], [6.46, 2.64, 20.69], [8.61, 8.38, 20.68], [5.53, 9.32, 20.7], [9.52, 1.68, 20.66]], "relaxed_positions_A": [[9.76, 0.0, 6.95], [1.63, 1.63, 8.42], [9.76, 0.0, 10.12], [1.63, 1.63, 11.72], [0.01, 9.75, 13.35], [1.58, 1.64, 14.97], [9.69, 0.03, 16.63], [1.69, 1.73, 18.06], [9.76, 3.25, 6.95], [1.63, 4.88, 8.42], [9.76, 3.25, 10.12], [1.63, 4.88, 11.72], [9.75, 3.26, 13.34], [1.62, 4.91, 14.9], [-0.01, 3.33, 16.57], [1.52, 4.96, 18.21], [9.76, 6.51, 6.95], [1.63, 8.13, 8.42], [9.76, 6.51, 10.12], [1.63, 8.13, 11.72], [9.76, 6.53, 13.34], [1.62, 8.11, 14.99], [-0.0, 6.52, 16.65], [1.6, 8.34, 18.1], [3.25, 0.0, 6.95], [4.88, 1.63, 8.42], [3.25, 0.0, 10.12], [4.88, 1.63, 11.72], [3.25, 9.76, 13.37], [4.89, 1.66, 14.98], [3.23, 0.03, 16.52], [4.89, 1.62, 18.01], [3.25, 3.25, 6.95], [4.88, 4.88, 8.42], [3.25, 3.25, 10.12], [4.88, 4.88, 11.72], [3.24, 3.24, 13.35], [4.85, 4.88, 14.95], [3.21, 3.33, 16.57], [5.0, 4.74, 18.12], [3.25, 6.51, 6.95], [4.88, 8.13, 8.42], [3.25, 6.51, 10.12], [4.88, 8.13, 11.72], [3.26, 6.53, 13.36], [4.89, 8.12, 15.01], [3.21, 6.46, 16.68], [4.76, 8.18, 18.06], [6.5, 0.0, 6.95], [8.13, 1.63, 8.42], [6.51, 0.0, 10.12], [8.13, 1.63, 11.72], [6.49, 9.76, 13.36], [8.14, 1.63, 14.91], [6.56, 9.8, 16.61], [8.21, 1.8, 18.13], [6.5, 3.25, 6.95], [8.13, 4.88, 8.42], [6.51, 3.25, 10.12], [8.13, 4.88, 11.72], [6.5, 3.27, 13.35], [8.15, 4.92, 14.93], [6.59, 3.28, 16.56], [8.22, 4.86, 18.3], [6.5, 6.51, 6.95], [8.13, 8.13, 8.42], [6.51, 6.51, 10.12], [8.13, 8.13, 11.72], [6.5, 6.52, 13.35], [8.13, 8.13, 14.97], [6.48, 6.44, 16.6], [7.93, 8.01, 18.11], [5.12, 6.16, 31.18], [1.11, 4.38, 31.18], [2.22, 7.29, 31.18], [4.01, 3.26, 31.18], [3.12, 5.28, 31.49], [2.05, 2.42, 31.42], [4.18, 8.13, 31.42], [5.97, 4.21, 31.42], [10.03, 6.33, 31.42], [9.84, 6.16, 29.22], [6.14, 4.39, 29.22], [2.23, 2.25, 29.22], [4.0, 8.3, 29.22], [3.11, 0.4, 29.16], [2.1, 7.2, 29.21], [4.13, 3.35, 29.21], [1.19, 4.26, 29.21], [5.04, 6.29, 29.21], [5.01, 6.13, 27.09], [1.22, 4.42, 27.09], [2.26, 7.18, 27.09], [3.97, 3.38, 27.09], [3.12, 5.28, 27.07], [2.04, 2.38, 27.08], [4.19, 8.18, 27.08], [6.01, 4.21, 27.08], [9.98, 6.35, 27.08], [9.89, 6.14, 24.89], [6.1, 4.42, 24.9], [2.24, 2.29, 24.9], [3.99, 8.27, 24.91], [3.11, 0.4, 24.94], [2.07, 7.25, 25.0], [4.18, 3.31, 25.01], [1.14, 4.21, 24.99], [5.08, 6.35, 25.01], [5.01, 6.15, 22.87], [1.24, 4.4, 22.84], [2.24, 7.14, 22.86], [3.97, 3.4, 22.86], [3.13, 5.28, 22.87], [2.06, 2.34, 22.78], [4.16, 8.2, 22.81], [6.02, 4.23, 22.8], [9.94, 6.31, 22.79], [10.15, 6.18, 20.75], [6.02, 4.48, 20.73], [2.26, 2.35, 20.73], [3.94, 8.22, 20.75], [3.13, 0.41, 20.74], [2.11, 7.2, 20.7], [4.13, 3.27, 20.76], [1.05, 4.19, 20.71], [5.19, 6.36, 20.74], [10.0, 1.28, 31.18], [5.99, 9.26, 31.18], [7.1, 2.41, 31.18], [8.89, 8.14, 31.18], [8.0, 0.4, 31.49], [6.93, 7.3, 31.42], [9.06, 3.25, 31.42], [1.09, 9.09, 31.42], [5.15, 1.45, 31.42], [4.96, 1.28, 29.22], [1.26, 9.27, 29.22], [7.11, 7.13, 29.22], [8.88, 3.42, 29.22], [7.99, 5.28, 29.16], [6.98, 2.32, 29.21], [9.01, 8.23, 29.21], [6.07, 9.14, 29.21], [9.92, 1.41, 29.21], [9.89, 1.25, 27.09], [6.1, 9.3, 27.09], [7.14, 2.3, 27.09], [8.85, 8.26, 27.09], [8.0, 0.4, 27.07], [6.92, 7.26, 27.08], [9.07, 3.3, 27.08], [1.13, 9.09, 27.08], [5.1, 1.47, 27.08], [5.0, 1.27, 24.91], [1.23, 9.29, 24.9], [7.14, 7.17, 24.9], [8.86, 3.39, 24.89], [7.99, 5.28, 24.94], [6.93, 2.37, 25.0], [9.07, 8.18, 25.0], [6.02, 9.11, 25.0], [9.96, 1.45, 25.0], [9.89, 1.26, 22.87], [6.13, 9.3, 22.87], [7.11, 2.28, 22.85], [8.86, 8.28, 22.85], [8.0, 0.41, 22.88], [6.95, 7.24, 22.81], [9.04, 3.3, 22.79], [1.17, 9.1, 22.79], [5.06, 1.45, 22.83], [5.07, 1.27, 20.76], [1.17, 9.3, 20.73], [7.06, 7.48, 20.74], [8.88, 3.09, 20.74], [7.92, 5.23, 20.64], [6.92, 2.44, 20.73], [9.06, 8.08, 20.73], [6.04, 9.18, 20.71], [9.94, 1.39, 20.69]], "largest_force_eV_per_A": 0.046}, "run_times": ["structure search with the learned potential PET-MAD and D3 (180 atoms): 280 s on 16 vCPUs (AMD EPYC).", "r²SCAN+rVV10 relaxation of a slab in our DFT code, 6 runs (72 to 180 atoms): 94 to 1,599 s each on 16 vCPUs (Intel Xeon).", "r²SCAN+rVV10 single point of a slab in our DFT code, 5 runs (72 to 180 atoms): 52 to 861 s each on 16 vCPUs (Intel Xeon)."]}